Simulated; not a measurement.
{"formula": "Ca4Mg3Cu2", "space_group": "C2/m", "property": "orbital make-up of the electronic states", "method": {"name": "r²SCAN, with Löwdin's projections of the states", "program": "our DFT code", "known_error": "In our tests on 61 crystals, our DFT code and VASP agreed within 0.05 eV on a centre and 1 point on a share nine times in ten, but another choice of orbitals often changes a share by 10 to 60% of itself, and typically moves a centre by 0.1 eV, or by 0.3 for an early metal's d and 0.7 for a metal's p."}, "notes": ["Our DFT code projects the states on free atoms' orbitals, made orthogonal by Löwdin's method, and our own script averages over energy, so counts and shares are approximate.", "A shell's centre is the mean energy of the middle 80% of its filled states, over all its element's atoms, and its marks are the means around their 10% and 90% points. Its count includes its share of the bonds, so a formally empty shell has one too.", "Energies are from the Fermi level, and states are counted down to −12 eV. A shell may have gaps between its marks, so its centre is a mean and needn't be a level. Weight in a distant band can pull a mark far out, and the centre too.", "Densities of states are of both spins, and are converged to about 5%, except beside narrow peaks and in dips. Those at the Fermi level are averaged over about 0.1 eV, so beside a steep edge they take in its tail.", "The empty d shell of Ca is projected on for the shares, and not for the counts.", "The d shell of Ca is wide enough to take in part of the neighbours' states, so its weight at the Fermi level can be too high."], "caution": "Some of these results are doubtful; see the notes after them.", "values": {"filled_shells": {"Cu 3d": {"electrons_per_atom": 9.9, "centre_eV": -3.18, "lower_mark_eV": -3.8, "upper_mark_eV": -2.5}}, "states_at_the_fermi_level_per_eV_per_atom": 0.64, "mean_states_per_eV_per_atom_in_ranges_from_the_fermi_level": {"−1.5 to 0 eV": 0.52, "−0.3 to 0 eV": 0.64, "0 to 0.3 eV": 0.7, "0 to 1.5 eV": 0.69}, "shares_at_the_fermi_level_percent": {"Ca 3d": 48, "Cu 3d": 2, "the rest": 50}, "states_at_the_fermi_level_per_eV_per_atom_of_its_element": {"Ca 3d": 0.69, "Cu 3d": 0.061}}, "structure": {"cell": {"a": 15.215, "b": 4.066, "c": 8.484, "beta": 105.48}, "sites": [["Ca", "4i", 0.3018, 0, 0.8132], ["Ca", "4i", 0.4256, 0, 0.2675], ["Mg", "2a", 0, 0, 0], ["Mg", "4i", 0.1027, 0, 0.4301], ["Cu", "4i", 0.2824, 0, 0.4566]], "relaxed_in": "r²SCAN", "starting_structure": "a calculated one from the Alexandria database"}, "ground_state": {"method": "r²SCAN", "program": "our DFT code", "energy_above_hull_meV_per_atom": 42, "magnetic_order": "none"}, "notes_on_the_results": {"notes": ["Within 1.5 eV of the Fermi level the density of states, per eV and atom and averaged over about 0.1 eV, is highest (0.84) at the upper end of that range. Within 1.5 eV of the Fermi level it is lowest (0.40) at −1.20 eV.", "The rest of the states lies in shells that aren't named, such as most elements' outer s, or in no orbital, as between the atoms. At the Fermi level it is so large that the named shells are a poor description. Most metals' empty p shells aren't projected on, so their neighbours' counts and shares take in part of that weight."]}, "run_times": {"this_property": ["Our DFT code, r²SCAN single point with density of states, 2 runs (9 atoms, 405 k-points, 2,312-point k-mesh for the density of states): 51 to 60 s each on 16 vCPUs (AMD EPYC).", "Of these, the runs added for the analysis of the shells (methods run: r²SCAN) used 16 vCPU-minutes.", "Of these, the runs added for the analysis of the Fermi level (methods run: r²SCAN) used 14 vCPU-minutes.", "A calculation may also rest on runs that weren't added for it."]}}